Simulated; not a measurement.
{"formula": "KCaScBr6", "space_group": "P-31c", "property": "effective masses", "method": {"name": "r²SCAN+rVV10 without spin–orbit coupling or phonons, as the bare bands' conductivity masses, averaged over each edge's carriers at 300 K", "program": "The DFT code and BoltzTraP2 26.3.1"}, "notes": ["A carrier's mass is the harmonic mean over directions.", "The distance to the next band is the least at one k-point, among the states within 0.1 eV of the edge.", "Coordinates of k are in the reciprocal axes of the conventional cell.", "The remaining notes are on the crystal's structure and ground state.", "The gap of a halide in r²SCAN+rVV10 is typically 25 to 35% too narrow, by our tests."], "caution": "Some of these results are doubtful; see the notes after them.", "values": {"electron_mass_mₑ": 24, "electron_masses_by_direction_mₑ": {"in the ab plane": 22, "along c": 32}, "electron_density_of_states_mass_mₑ": 27, "effective_density_of_conduction_states_at_300_K_per_cm3": 3.5e+21, "conduction_bottom_at": "M", "distance_to_the_next_conduction_band_eV": 0.0, "hole_mass_mₑ": 4.0, "hole_masses_by_direction_mₑ": {"in the ab plane": 16, "along c": 1.6}, "hole_density_of_states_mass_mₑ": 10, "effective_density_of_valence_states_at_300_K_per_cm3": 8.3e+20, "valence_top_at": "near k = (0.28, 0, 0)", "distance_to_the_next_valence_band_eV": 0.0}, "structure": {"cell": {"a": 7.189, "c": 13.555}, "sites": [["K", "2b", 0, 0, 0], ["Ca", "2c", "1/3", "2/3", 0.25], ["Sc", "2d", "2/3", "1/3", 0.25], ["Br", "12i", 0.0231, 0.38, 0.6348]], "relaxed_in": "r²SCAN+rVV10", "starting_structure": "a calculated one from the Alexandria database"}, "ground_state": {"method": "r²SCAN+rVV10", "program": "dft", "energy_above_hull_meV_per_atom": 17, "magnetic_order": "none"}, "notes_on_the_results": {"notes": ["Two bands meet at the conduction bottom, to within 5 meV.", "With spin–orbit coupling the valence top is at Γ, so the holes' masses may differ from these."], "on_the_method": {"known_error": "We have no test on bands as narrow as its electrons' and holes', whose masses depend strongly on the functional, and whose real carriers often hop as small polarons."}}, "run_times": {"this_property": ["r²SCAN+rVV10 single point with band energies, 5 runs (18 atoms, 32 k-points): from 6 s (bands at 17 k-points) to 34 s (bands at 320 k-points) on 16 vCPUs (AMD EPYC), summing to 1.8 min.", "r²SCAN+rVV10 single point with band energies (18 atoms, 32 k-points, bands at 2 k-points): 16 s on 4 vCPUs (AMD EPYC).", "BoltzTraP2, band interpolation and Boltzmann transport (18 atoms, 16 bands, 353 irreducible k-points): 4 s on 4 vCPUs (AMD EPYC).", "Together these used 30 vCPU-minutes."]}}